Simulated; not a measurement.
{"series": "Exchange of hydroxide, oxide or water for C₂H₂O₄, to give M(IV) with 1 × oxalate, at a net charge of −2", "what_changes": "the element M", "about": "These values are gathered from the members' own records, and the series may have further members that aren't given here. A pair of members is compared in the methods that have both. The methods disagree on it if two put it in opposite orders, each by more than any stated margin, and it's otherwise too close to tell if one is within that margin. Signs are counted likewise. A percentage is null where the mean size is within the margin. Agreement between methods doesn't show that they're right.", "quantities": [{"quantity": "log₁₀ K of exchange, with 12 outer waters", "methods_and_checks": ["Single points in def2-TZVPD and SMD water, with any CCSD(T) in a local approximation (DLPNO) and near its basis limit, on B3LYP-D4's structures and vibrations of the lowest forms that a learned potential proposed, at 25 °C. Any CCSD(T) has ωB97M-V's outer waters. All methods share their arrangements, which scatter by about 6 kJ/mol a solute, so small differences between members may be chance. We found too few measured constants of this sort to check it. As a rough guide, this is the check of our binding constants. Against 553 binding constants that were measured, or follow from measured constants, ωB97M-V's values with 12 outer waters were 2.5 powers of ten off on average (50% of their mean size), with a mean error of +1.8.", {"for": ["Ti"], "about": "The local approximation can err more for a metal's oxo ions than for other species. On seven such reactions it was within 0.04 eV of canonical CCSD(T) for four, and off by 1.0, 2.2 and 2.3 powers of ten for the rest, the last being for HMnO₄'s pKa with no outer waters, which it puts at −2.0 against the canonical −4.3 (about 50% off)."}], "members": [{"member": "Si", "note": "[SiO₂(OH)₂]²⁻ + C₂H₂O₄ ⇌ [Si(C₂O₄)(OH)₄]²⁻.", "ωB97M-V": 9.5, "PBE0-D3(BJ)": 5.1, "r²SCAN-D4": 5.0, "CCSD(T)": 8.4}, {"member": "Ti", "note": "[TiO(OH)₄]²⁻ + C₂H₂O₄ ⇌ [TiO(C₂O₄)(OH)₂]²⁻ + 2 H₂O.", "ωB97M-V": 17.4, "PBE0-D3(BJ)": 18.5, "r²SCAN-D4": 16.3, "CCSD(T)": 18.0}, {"member": "Ge", "note": "[Ge(OH)₆]²⁻ + C₂H₂O₄ ⇌ [Ge(C₂O₄)(OH)₄]²⁻ + 2 H₂O.", "ωB97M-V": 16.6, "PBE0-D3(BJ)": 16.6, "r²SCAN-D4": 14.1, "CCSD(T)": 17.5}, {"member": "Sn", "note": "[Sn(OH)₆]²⁻ + C₂H₂O₄ ⇌ [Sn(C₂O₄)(OH)₄]²⁻ + 2 H₂O.", "ωB97M-V": 16.5, "PBE0-D3(BJ)": 16.5, "r²SCAN-D4": 14.3, "CCSD(T)": 16.9}, {"member": "Hf", "note": "[Hf(OH)₆]²⁻ + C₂H₂O₄ ⇌ [Hf(C₂O₄)(OH)₄]²⁻ + 2 H₂O. Its record lists a doubt.", "ωB97M-V": 15.8, "PBE0-D3(BJ)": 16.2, "r²SCAN-D4": 14.1, "CCSD(T)": 16.2}], "agreement": {"margin": 0.5, "all methods": {"on_each_member's_sign": {"agree": 5, "disagree": 0}, "on_each_pair's_order": {"agree": 6, "disagree": 0, "too_close_to_tell": 4}}, "PBE0-D3(BJ) against ωB97M-V": {"on_each_member's_sign": {"agree": 5, "disagree": 0}, "on_each_pair's_order": {"agree": 7, "disagree": 0, "too_close_to_tell": 3}, "mean_difference": -0.58, "mean_absolute_difference_as_percent_of_the_mean_size": 7.8, "mean_absolute_difference_in_changes_between_members_as_percent_of_their_mean_size": 68.7}, "r²SCAN-D4 against ωB97M-V": {"on_each_member's_sign": {"agree": 5, "disagree": 0}, "on_each_pair's_order": {"agree": 7, "disagree": 0, "too_close_to_tell": 3}, "mean_difference": -2.4, "mean_absolute_difference_as_percent_of_the_mean_size": 15.8, "mean_absolute_difference_in_changes_between_members_as_percent_of_their_mean_size": 45.8}, "CCSD(T) against ωB97M-V": {"on_each_member's_sign": {"agree": 5, "disagree": 0}, "on_each_pair's_order": {"agree": 8, "disagree": 0, "too_close_to_tell": 2}, "mean_difference": 0.24, "mean_absolute_difference_as_percent_of_the_mean_size": 4.5, "mean_absolute_difference_in_changes_between_members_as_percent_of_their_mean_size": 25.3}}}, {"quantity": "log₁₀ K of exchange, with no outer waters", "methods_and_checks": ["Single points in def2-TZVPD and SMD water, with any CCSD(T) in a local approximation (DLPNO) and near its basis limit, on B3LYP-D4's structures and vibrations of the lowest forms that a learned potential proposed, at 25 °C. Each species' form was chosen by ωB97M-V, allowing for outer waters, and so needn't be its lowest without them, or in another method. We found too few measured constants of this sort to check it. As a rough guide, this is the check of our binding constants. Against 553 binding constants that were measured, or follow from measured constants, ωB97M-V's values with no outer waters were 9.3 powers of ten off on average (185% of their mean size), with a mean error of +9.3.", {"for": ["Ti"], "about": "The local approximation can err more for a metal's oxo ions than for other species. On seven such reactions it was within 0.04 eV of canonical CCSD(T) for four, and off by 1.0, 2.2 and 2.3 powers of ten for the rest, the last being for HMnO₄'s pKa with no outer waters, which it puts at −2.0 against the canonical −4.3 (about 50% off)."}], "members": [{"member": "Si", "note": "[SiO₂(OH)₂]²⁻ + C₂H₂O₄ ⇌ [Si(C₂O₄)(OH)₄]²⁻.", "ωB97M-V": 22.2, "PBE0-D3(BJ)": 21.4, "r²SCAN-D4": 22.2, "LC-ωPBE-D3(BJ)": 22.4, "CCSD(T)": 21.1}, {"member": "Ti", "note": "[TiO(OH)₄]²⁻ + C₂H₂O₄ ⇌ [TiO(C₂O₄)(OH)₂]²⁻ + 2 H₂O.", "ωB97M-V": 27.4, "PBE0-D3(BJ)": 28.4, "r²SCAN-D4": 27.5, "LC-ωPBE-D3(BJ)": 28.8, "CCSD(T)": 28.1}, {"member": "Ge", "note": "[Ge(OH)₆]²⁻ + C₂H₂O₄ ⇌ [Ge(C₂O₄)(OH)₄]²⁻ + 2 H₂O.", "ωB97M-V": 26.2, "PBE0-D3(BJ)": 26.6, "r²SCAN-D4": 25.8, "LC-ωPBE-D3(BJ)": 27.3, "CCSD(T)": 27.1}, {"member": "Sn", "note": "[Sn(OH)₆]²⁻ + C₂H₂O₄ ⇌ [Sn(C₂O₄)(OH)₄]²⁻ + 2 H₂O.", "ωB97M-V": 23.4, "PBE0-D3(BJ)": 23.9, "r²SCAN-D4": 23.0, "LC-ωPBE-D3(BJ)": 24.4, "CCSD(T)": 23.7}, {"member": "Hf", "note": "[Hf(OH)₆]²⁻ + C₂H₂O₄ ⇌ [Hf(C₂O₄)(OH)₄]²⁻ + 2 H₂O. Its record lists a doubt.", "ωB97M-V": 26.4, "PBE0-D3(BJ)": 27.5, "r²SCAN-D4": 26.6, "LC-ωPBE-D3(BJ)": 27.4, "CCSD(T)": 26.8}], "agreement": {"margin": 0.5, "all methods": {"on_each_member's_sign": {"agree": 5, "disagree": 0}, "on_each_pair's_order": {"agree": 9, "disagree": 0, "too_close_to_tell": 1}}, "PBE0-D3(BJ) against ωB97M-V": {"on_each_member's_sign": {"agree": 5, "disagree": 0}, "on_each_pair's_order": {"agree": 9, "disagree": 0, "too_close_to_tell": 1}, "mean_difference": 0.44, "mean_absolute_difference_as_percent_of_the_mean_size": 3.0, "mean_absolute_difference_in_changes_between_members_as_percent_of_their_mean_size": 32.8}, "r²SCAN-D4 against ωB97M-V": {"on_each_member's_sign": {"agree": 5, "disagree": 0}, "on_each_pair's_order": {"agree": 9, "disagree": 0, "too_close_to_tell": 1}, "mean_difference": -0.1, "mean_absolute_difference_as_percent_of_the_mean_size": 0.9, "mean_absolute_difference_in_changes_between_members_as_percent_of_their_mean_size": 12.7}, "LC-ωPBE-D3(BJ) against ωB97M-V": {"on_each_member's_sign": {"agree": 5, "disagree": 0}, "on_each_pair's_order": {"agree": 9, "disagree": 0, "too_close_to_tell": 1}, "mean_difference": 0.94, "mean_absolute_difference_as_percent_of_the_mean_size": 3.7, "mean_absolute_difference_in_changes_between_members_as_percent_of_their_mean_size": 18.7}, "CCSD(T) against ωB97M-V": {"on_each_member's_sign": {"agree": 5, "disagree": 0}, "on_each_pair's_order": {"agree": 9, "disagree": 0, "too_close_to_tell": 1}, "mean_difference": 0.24, "mean_absolute_difference_as_percent_of_the_mean_size": 2.7, "mean_absolute_difference_in_changes_between_members_as_percent_of_their_mean_size": 32.8}}}, {"quantity": "the product's shortest bond from the centre to that ligand, in Å", "methods_and_checks": ["B3LYP-D4 in C-PCM water, with no outer waters. Each species' form was chosen by ωB97M-V, allowing for outer waters, and so needn't be its lowest without them, or in another method."], "members": [{"member": "Si", "note": "In [Si(C₂O₄)(OH)₄]²⁻.", "B3LYP-D4": 1.94}, {"member": "Ti", "note": "In [TiO(C₂O₄)(OH)₂]²⁻.", "B3LYP-D4": 2.105}, {"member": "Ge", "note": "In [Ge(C₂O₄)(OH)₄]²⁻.", "B3LYP-D4": 2.044}, {"member": "Sn", "note": "In [Sn(C₂O₄)(OH)₄]²⁻.", "B3LYP-D4": 2.192}, {"member": "Hf", "note": "In [Hf(C₂O₄)(OH)₄]²⁻.", "B3LYP-D4": 2.234}]}]}